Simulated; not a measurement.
{"formula": "NbCo2Zn", "space_group": "P4/mmm", "property": "electric field gradients and quadrupole couplings", "method": {"name": "r²SCAN", "program": "dft", "known_error": "In our tests on 74 crystals, none a known magnet or with a U, 83 quadrupole couplings lay typically 10% from the measured ones, but small ones can be far off, and in four salts with nearly degenerate d orbitals Fe's Mössbauer splittings were mostly 1.6 to 3 times too large."}, "notes": ["The gradients are for atoms at rest. Vzz is the tensor's principal value of largest size. A coupling is the size of eQVzz/h, for the isotope's tabulated quadrupole moment Q (Stone, IAEA, INDC(NDS)-0833, 2021).", "The gradients are those of the magnetic state, whose order, uneven filling of the orbitals or slight distortion can give a site a gradient or an asymmetry that the structure's symmetry forbids. Where it makes a site's atoms differ, the largest is given. An NQR line leaves out the hyperfine field of that order, which would split it.", "The remaining notes are on the crystal's structure and ground state.", "r²SCAN puts the magnetic metals Cr, Fe and Co too low in energy beside many of their compounds, so one that has been made can seem unstable, most of all where that element is among its competing phases.", "r²SCAN can give a metal moments that are too large, or that the real one lacks, and can choose the wrong order."], "caution": "Some of these results are doubtful; see the notes after them.", "structure": {"cell": {"a": 3.023, "c": 5.772}, "sites": [["Nb", "1a", 0, 0, 0], ["Co", "2h", 0.5, 0.5, 0.2578], ["Zn", "1b", 0, 0, 0.5]], "relaxed_in": "r²SCAN", "starting_structure": "a calculated one from the Open Quantum Materials Database"}, "values": {"sites": {"Nb": {"Vzz_1e21_V_per_m2": -2.41, "asymmetry": 0.46, "Vzz_axis": "at right angles to c", "isotope": "93Nb", "quadrupole_coupling_size_MHz": 18.6, "highest_NQR_line_MHz": 3.05}, "Co": {"Vzz_1e21_V_per_m2": -3.91, "asymmetry": 0.46, "isotope": "59Co", "quadrupole_coupling_size_MHz": 39.8, "highest_NQR_line_MHz": 8.33}, "Zn": {"Vzz_1e21_V_per_m2": -3.3, "asymmetry": 0.33, "isotope": "67Zn", "quadrupole_coupling_size_MHz": 9.73, "highest_NQR_line_MHz": 2.86}}}, "ground_state": {"method": "r²SCAN", "program": "dft", "energy_above_hull_meV_per_atom": 113, "magnetic_order": "antiferromagnetic"}, "notes_on_the_results": {"notes": ["By Löwdin's projections, Nb's d orbitals hold 4.52 electrons, and dxy + dx²−y² − (dxz + dyz)/2 − dz² is +0.01, with z along the axis of Vzz. These counts move charge from anions to cations, so they compare only between sites with like neighbours, and to about 0.03 electron. A positive imbalance makes Vzz more positive, but uneven p orbitals, which aren't counted, often outweigh it.", "At Co and Zn, a coarser mesh of k-points may change the gradient by up to a quarter, or by 0.04 × 10²¹ V/m² where it is small.", "The remaining notes are on the crystal's structure and ground state.", "The crystal lies 113 meV per atom above another structure of this formula, one from the Materials Project in space group Fm-3m.", "In its magnetic order, a distortion strains the crystal by up to 2.1%, which is averaged out in the structure that is given."]}, "run_times": {"this_property": ["r²SCAN single point with electric field gradients, 2 runs (8 atoms, spin-polarised): 56 s (1,680 k-points) and 2.4 min (3,600 k-points) on 16 vCPUs.", "r²SCAN single point (8 atoms, 792 k-points, spin-polarised): 43 s on 16 vCPUs (AMD EPYC).", "Together these used 65 vCPU-minutes."]}}